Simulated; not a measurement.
{"formula": "BaLaAgTe3", "space_group": "P2_1/m", "property": "refractive index and optical absorption", "method": {"name": "r²SCAN+rVV10 by independent particles, moved to HSE06's gap, without excitons, local fields, phonons or spin–orbit coupling", "program": "dft", "known_error": "In our tests on 54 crystals with direct gaps over 1.2 eV, it missed the refractive index measured below the gap by 3% on average, while Abbe numbers were about a quarter too high, and absorption near the edge was often only half the measured."}, "notes": ["If p, d or f levels of Te form a band edge, spin–orbit coupling mixes them, which can brighten a weak or forbidden transition, though not one that parity forbids, and can shrink the spread between polarisations. r²SCAN+rVV10 misplaces the f levels of La, so the transitions from or to them are unreliable.", "The onsets share the error of HSE06's gap. In our tests on 80 compounds of Cu or Ag, HSE06 missed the measured gap by 0.35 eV on average, and was usually too narrow.", "The remaining notes are on the crystal's structure and ground state.", "r²SCAN+rVV10 puts Cu's and Ag's filled d levels too high, so such a compound's gap is typically 0.6 to 1.1 eV too narrow, and can close.", "With spin–orbit coupling a gap in r²SCAN+rVV10 is usually too narrow, so it needn't be nearer the real one than the gap without."], "caution": "Some of these results are doubtful; see the notes after them.", "structure": {"cell": {"a": 9.491, "b": 4.591, "c": 10.1, "beta": 103.83}, "sites": [["Ag", "2e", 0.0801, 0.25, 0.0812], ["Ba", "2e", 0.1893, 0.25, 0.7419], ["La", "2e", 0.6763, 0.25, 0.6649], ["Te", "2e", 0.0978, 0.25, 0.3683], ["Te", "2e", 0.5616, 0.25, 0.3337], ["Te", "2e", 0.766, 0.25, 0.9876]], "relaxed_in": "r²SCAN+rVV10", "starting_structure": "a calculated one from the Open Quantum Materials Database"}, "values": {"refractive_index_at_long_wavelengths": 2.7, "electronic_permittivity": 7.3, "refractive_index_at_589_nm": 3.08, "refractive_index_at_589_nm_by_polarisation": {"at 34° from a": 3.03, "at 48° from c": 3.1, "along b": 3.13}, "birefringence_at_long_wavelengths": 0.059, "birefringence_at_589_nm": 0.097, "abbe_number": null, "onset_of_direct_absorption_at_1_per_μm_eV": 2.16, "onset_above_band_gap_eV": 0.81, "onset_of_direct_absorption_at_10_per_μm_eV": 2.74, "direct_absorption_at_589_nm_per_μm": 0.89, "efficiency_of_an_ideal_solar_cell_0.5_μm_thick_by_direct_absorption_percent": 14.2}, "ground_state": {"method": "r²SCAN+rVV10", "program": "dft", "energy_above_hull_meV_per_atom": 24, "magnetic_order": "none"}, "notes_on_the_results": {"notes": ["Every transition is moved up by 0.31 eV, which makes the least direct gap 1.38 eV, as in HSE06. The band gap in HSE06 is 1.35 eV, and without phonons nothing is absorbed between the two.", "The transition across r²SCAN+rVV10's least direct gap, at Γ, is forbidden or nearly so: its Kane energy 2|p|²/m is under 0.01 eV. The first transition at that point whose mean Kane energy is 1 eV or more lies 1.13 eV higher.", "Direct absorption that is under 1 per μm, but can still matter in a thick piece, begins at the least direct gap of 1.38 eV.", "Some polarisation reaches 1 per μm at 1.99 eV, and at 2.36 eV all of them do, a spread of 0.37 eV. The first polarisation lies perpendicular to the ab plane and the last along b, 90° apart.", "Up to 8 eV, the mean ε₂, smoothed by 0.1 eV, has peaks of 9.4 at 3.5 eV and 8.9 at 5.2 eV.", "Light of 589 nm lies above the direct gap, so the index there is the real part of a complex one, which we haven't tested and which can change fast with the wavelength. The mean index rises by 0.4934 from 656 to 486 nm, for an Abbe number of 4.2, which doesn't count, since the crystal absorbs at or near those wavelengths.", "Sunlight (AM1.5G) offers 34.7 mA/cm² above the band gap of 1.35 eV, of which a film 500 nm thick on a mirror, with no reflection at its front, absorbs 15.0. With only the radiative loss of a perfect absorber with that gap, a film's efficiency would be 14.2%.", "Spin–orbit coupling, which is left out, narrows the least direct gap by 0.17 eV, and may move the onsets by as much. The absorption at 589 nm could then be much stronger.", "The remaining notes are on the crystal's structure and ground state.", "The crystal's relaxation moved far from the starting structure.", "The crystal lies 24 meV per atom above another structure of this formula, one built by analogy with a form of BaYAgTe₃, in space group Cmcm."]}, "run_times": {"this_property": ["HSE06 single point with band energies (12 atoms, 48 k-points, bands at 2 k-points): 34 s on 32 vCPUs (AMD EPYC).", "r²SCAN+rVV10 single point with independent-particle optics (12 atoms, 36 k-points, 18-point k-mesh for the optics, 195 bands, k·p interpolation between the k-points): 2.0 min on 4 vCPUs (AMD EPYC).", "r²SCAN+rVV10 single point with independent-particle optics (12 atoms, 36 k-points, 1 k-point for the optics, 55 empty bands): 37 s on 4 vCPUs (AMD EPYC).", "Together these used 29 vCPU-minutes."]}}